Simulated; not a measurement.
{"formula": "C20H16Cu2N4O21V8", "space_group": "P-1", "property": "orbital make-up of the electronic states", "method": {"name": "r²SCAN+rVV10, with Löwdin's projections of the states", "program": "our DFT code", "known_error": "In our tests on 61 crystals, our DFT code and VASP agreed within 0.05 eV on a centre and 1 point on a share nine times in ten, but another choice of orbitals often changes a share by 10 to 60% of itself, and typically moves a centre by 0.1 eV, or by 0.3 for an early metal's d and 0.7 for a metal's p."}, "notes": ["Our DFT code projects the states on free atoms' orbitals, made orthogonal by Löwdin's method, and our own script averages over energy, so counts and shares are approximate.", "A shell's centre is the mean energy of the middle 80% of its filled states, over all its element's atoms, and its marks are the means around their 10% and 90% points. Its count includes its share of the bonds, so a formally empty shell has one too.", "Energies are from the valence-band top, and states are counted down to −12 eV. A shell may have gaps between its marks, so its centre is a mean and needn't be a level. Weight in a distant band can pull a mark far out, and the centre too.", "The shares of the highest filled and the lowest empty state are means over any states that are degenerate with them. Those within 0.3 eV can differ, since a flatter band nearby can outweigh that state.", "The rest of the states lies in shells that aren't named, such as most elements' outer s, or in no orbital, as between the atoms. Most metals' empty p shells aren't projected on, so their neighbours' counts and shares take in part of that weight.", "The remaining notes are on the crystal's structure and ground state.", "r²SCAN binds monovalent Cu in oxides too weakly against divalent Cu and the metal, by about 0.1 eV for each Cu atom in our test against measurement. So it makes Cu₂O unstable against CuO and Cu, though the real one is stable.", "Without a U, the gap in r²SCAN+rVV10 of a compound with moments on an open d shell can be several times too narrow.", "r²SCAN+rVV10 can choose the wrong magnetic order, or give one to a crystal that really has none."], "caution": "Some of these results are doubtful; see the notes after them.", "structure": {"cell": {"a": 7.981, "b": 9.488, "c": 11.527, "alpha": 86.08, "beta": 72.51, "gamma": 73.25}, "sites": [["N", "2i", 0.3505, 0.5481, 0.3216], ["N", "2i", 0.4398, 0.4146, 0.8926], ["H", "2i", -0.0084, 0.6977, 0.0613], ["H", "2i", 0.1039, 0.6247, 0.4534], ["H", "2i", 0.1207, 0.4679, 0.1636], ["H", "2i", 0.1542, 0.737, 0.8466], ["H", "2i", 0.178, 0.4292, 0.599], ["H", "2i", 0.2974, 0.743, 0.6622], ["H", "2i", 0.4106, 0.2903, 0.0472], ["H", "2i", 0.4871, 0.2411, 0.5396], ["Cu", "2i", 0.3161, 0.7076, 0.2043], ["V", "2i", 0.1118, 0.0839, 0.6224], ["V", "2i", 0.1284, 0.1751, 0.319], ["V", "2i", 0.1997, 0.0046, 0.0359], ["V", "2i", 0.4696, 0.0288, 0.7535], ["C", "2i", 0.1171, 0.6173, 0.013], ["C", "2i", 0.1884, 0.4912, 0.0709], ["C", "2i", 0.2082, 0.6401, 0.8936], ["C", "2i", 0.2338, 0.5404, 0.4308], ["C", "2i", 0.2775, 0.4304, 0.5115], ["C", "2i", 0.3498, 0.391, 0.0068], ["C", "2i", 0.3712, 0.5369, 0.8356], ["C", "2i", 0.4314, 0.6643, 0.6352], ["C", "2i", 0.4476, 0.3272, 0.4782], ["C", "2i", 0.4846, 0.5533, 0.7125], ["O", "1a", 0, 0, 0], ["O", "2i", 0.0324, 0.3468, 0.3175], ["O", "2i", 0.0585, 0.7914, 0.284], ["O", "2i", 0.0593, 0.9224, 0.6272], ["O", "2i", 0.1458, 0.1177, 0.1543], ["O", "2i", 0.1559, 0.147, 0.4783], ["O", "2i", 0.3066, 0.8377, 0.068], ["O", "2i", 0.3162, 0.0483, 0.6678], ["O", "2i", 0.3394, 0.0738, 0.9091], ["O", "2i", 0.3897, 0.1448, 0.2575], ["O", "2i", 0.4018, 0.861, 0.2944]], "relaxed_in": "r²SCAN+rVV10", "starting_structure": "a measured one from the Crystallography Open Database"}, "values": {"filled_shells": {"N 2p": {"electrons_per_atom": 3.4, "centre_eV": -6.07, "lower_mark_eV": -10.3, "upper_mark_eV": -2.8}, "H 1s": {"electrons_per_atom": 0.7, "centre_eV": -7.07, "lower_mark_eV": -10.4, "upper_mark_eV": -4.5}, "Cu 3d": {"electrons_per_atom": 9.2, "centre_eV": -3.42, "lower_mark_eV": -5.9, "upper_mark_eV": -1.9}, "V 3d": {"electrons_per_atom": 3.0, "centre_eV": -5.28, "lower_mark_eV": -6.7, "upper_mark_eV": -2.2}, "C 2p": {"electrons_per_atom": 2.6, "centre_eV": -6.12, "lower_mark_eV": -10.0, "upper_mark_eV": -2.8}, "O 2p": {"electrons_per_atom": 4.8, "centre_eV": -4.59, "lower_mark_eV": -6.4, "upper_mark_eV": -2.8}}, "shares_within_0.3_eV_of_the_valence_band_top_percent": {"V 3d": 82, "O 2p": 12, "Cu 3d": 2, "N 2p": 1, "the rest": 2}, "shares_within_0.3_eV_of_the_conduction_band_bottom_percent": {"Cu 3d": 47, "V 3d": 19, "N 2p": 13, "O 2p": 9, "C 2p": 2, "H 1s": 1, "the rest": 9}, "shares_of_the_highest_filled_state_percent": {"V 3d": 75, "O 2p": 15, "Cu 3d": 5, "N 2p": 1, "the rest": 3}, "shares_of_the_lowest_empty_state_percent": {"Cu 3d": 50, "V 3d": 17, "N 2p": 13, "O 2p": 8, "C 2p": 2, "H 1s": 1, "the rest": 9}}, "ground_state": {"method": "r²SCAN+rVV10", "program": "our DFT code", "energy_above_hull_meV_per_atom": 176, "magnetic_order": "ferrimagnetic"}, "notes_on_the_results": {"notes": ["What a shell has below the lowest energy that is counted, as in the 2s bands of N, O and F, is left out, so its count can be short. That limit may run through a band here, so the marks and centres of N 2p and H 1s may depend on it."]}, "run_times": {"this_property": ["Our DFT code, r²SCAN+rVV10 single point with density of states (71 atoms, 48 k-points, 240-point k-mesh for the density of states, spin-polarised): 11 min on 16 vCPUs (AMD EPYC)."]}}